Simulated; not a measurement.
{"formula": "CoFe2O4", "space_group": "Fd-3m", "property": "magnetic ground state among collinear orders", "method": {"name": "r²SCAN+U (U = 2.3 eV on Co and 2.5 eV on Fe)", "program": "dft", "known_error": "On oxides and halides with a U in our tests, it told rightly whether a magnet has a net moment or is an antiferromagnet in 158 of 184, missed measured ordered moments by 0.3 μB on average, and gave an order to 10 of 11 that really have none."}, "notes": ["The moments are spins alone, and a site's is that within a sphere whose radius is about 0.4 of its atom's shortest bond.", "In our tests on oxides, the gap in r²SCAN with a U missed measured ones by 0.5 eV on average, and was about as often too wide as too narrow."], "caution": "Some of these results are doubtful; see the notes after them.", "structure": {"origin_choice": 2, "cell": {"a": 8.453}, "sites": [["Co", "8a", 0.125, 0.125, 0.125], ["Fe", "16d", 0.5, 0.5, 0.5], ["O", "32e", 0.2598, 0.2598, 0.2598]], "relaxed_in": "r²SCAN+U (U = 2.3 eV on Co and 2.5 eV on Fe)", "starting_structure": "a calculated one from the Materials Project"}, "values": {"magnetic_order": "ferrimagnetic", "kind_of_order_is_decided_in_this_method": true, "net_moment_μB_per_formula_unit": 7.0, "magnetisation_T": 1.08, "site_moments_μB": {"Co": -2.44, "Fe": 4.0, "O": 0.26}, "list_of_orders": [{"order": "the ground state's order (spins opposed in none of the Fe–Fe pairs at 3.00 Å and all of the Co–Fe pairs at 3.52 Å)", "energy_meV_per_magnetic_atom": -89}, {"order": "spins opposed in half of the Fe–Fe pairs at 3.00 Å and 3/4 of the Co–Fe pairs at 3.52 Å", "energy_meV_per_magnetic_atom": -65}, {"order": "spins opposed in 2/3 of the Fe–Fe pairs at 3.00 Å and half of the Co–Fe pairs at 3.52 Å", "energy_meV_per_magnetic_atom": -48}, {"order": "parallel spins", "energy_meV_per_magnetic_atom": 0}]}, "measured": ["Measured: saturation magnetisation 0.5 T (inverse spinel, 290 K, saturation flux density).", "Measured: saturation magnetisation 0.503 T (298 K).", "Measured: saturation magnetisation 0.534 T (spinel, 298 K).", "Measured: saturation moment per atom 0.529 μB (spinel, 0 K).", "Measured: saturation moment per atom 0.529 μB (inverse spinel, extrapolated to 0 K).", "Measured: saturation moment per atom 0.529 μB (spinel)."], "ground_state": {"method": "r²SCAN+U", "program": "dft", "energy_above_hull_meV_per_atom": 11}, "notes_on_the_results": {"notes": ["By their coarse meshes of k-points, the list's energies can be several meV off.", "The crystal lies 11 meV per atom above another structure of this formula, one from the Materials Project in space group Imma.", "Spins are parallel out to 2.99 Å, and opposed in all of the Co–Fe pairs at 3.50 Å and in none of the Co–Co pairs at 3.66 Å.", "This is the lowest state found from 11 collinear starts. The list's distances and energies, per Co or Fe atom, are from rougher runs with fewer k-points, on the structure relaxed from parallel spins. With the two compared states relaxed and with the full k-points, this state lies 93 meV per Co or Fe atom below parallel spins. The list leaves out further states, from −46 up.", "The electrons with a U may settle in several states, and this is the lowest that a search found in this cell."]}}